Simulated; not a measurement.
{"formula": "NiTe2", "space_group": "P-3m1", "property": "relaxed structure and ground state", "method": {"name": "BEEF-vdW", "program": "VASP 6.6.1", "in_general": "The crystal is relaxed with density functional theory in VASP, a plane-wave PAW code, using BEEF-vdW, a nonlocal van der Waals functional that was trained on molecules, solids and surfaces, with spin. DFT starts from a learned potential's guess (PET-MAD or PET-OMat) where that lies near the starting structure, and from the starting structure too where the guess goes far. A few collinear magnetic orders are tried wherever a moment survives, and the relaxation keeps the starting symmetry unless such an order lowers it. All this is at 0 K, for perfectly ordered crystals, without zero-point energy, spin–orbit coupling or a Hubbard U. VASP gives the energies, forces and stresses, and our own optimiser moves the atoms and the cell, with the stress corrected for the finite cutoff."}, "values": {"volume_Å3_per_atom": 24.21, "density_g_per_cm3": 7.18, "formation_energy_eV_per_atom": -0.186, "band_gap_eV": 0.0, "magnetic_order": "none"}, "structure": {"cell": {"a": 3.916, "c": 5.468}, "sites": [["Ni", "1a", 0, 0, 0], ["Te", "2d", "1/3", "2/3", 0.2406]], "relaxed_in": "BEEF-vdW", "starting_structure": "a measured one from the Crystallography Open Database", "before_relaxation": {"space_group": "P-3m1", "cell": {"a": 3.869, "c": 5.308}, "sites": [["Ni", "1a", 0, 0, 0], ["Te", "2d", "1/3", "2/3", 0.25]]}}, "measured": ["Measured at an unlisted temperature: a = 3.869 Å and c = 5.308 Å (Tengner, Zeitschrift für anorganische und allgemeine Chemie 239, 126, 1938; COD 1539163). Cells that old were often given in kX units, and so may be 0.2% too short. The relaxed volume is 5.5% larger. In the measured cell, the relaxed fractional coordinates put every atom within 0.05 Å of its measured place."], "notes_on_the_results": {"notes": ["Relaxed NiTe₂: space group P-3m1, 3 atoms in the primitive cell, 24.21 Å³ per atom, 7.18 g/cm³", "Neighbours: Ni has 6 Te at 2.62 Å [NiTe₆ octahedron, angles 83 to 97°]. Te has 3 Ni at 2.62 Å. The shortest Ni–Ni distance is 3.92 Å.", "The strongest bonds, judged by their lengths, form layers, and the shortest contact between those is Te–Te at 3.63 Å.", "Formation energy: −0.186 eV per atom, from ferromagnetic fcc Ni (space group Fm-3m) and trigonal Te (space group P3_121).", "Magnetism: no moments. No lower state came from starting with parallel spins.", "Band gap (BEEF-vdW): none, so it is a metal. The density of states at the Fermi level, averaged over about 0.1 eV, is 0.56 per eV per atom."]}, "run_times": {"this_calculation": ["VASP, BEEF-vdW single point, 3 runs (3 atoms, light settings): from 14 s (384 k-points) to 43 s (384 k-points, spin-polarised) on 16 vCPUs, summing to 78 s.", "The learned potential PET-OMat, finite-difference Hessian to precondition DFT's relaxation, 2 runs (3 atoms): 10 to 11 s each on 4 vCPUs (Intel Xeon).", "VASP, BEEF-vdW relaxation, 2 runs (3 atoms): 2.7 min (288 k-points, 4 steps) and 4.0 min (1,764 k-points, 3 steps) on 16 vCPUs (AMD EPYC).", "VASP, BEEF-vdW single point with band energies (3 atoms, 700 k-points, bands at 195 k-points): 74 s on 16 vCPUs (AMD EPYC).", "Together these used 2.5 vCPU-hours."]}}